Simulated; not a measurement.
{"formula": "Sr3Mn2IrO9", "space_group": "P-3m1", "property": "magnetocrystalline anisotropy and orbital moments", "method": {"name": "r²SCAN with spin–orbit coupling, by second variation with a local stand-in for r²SCAN's exchange–correlation kernel in the spins' response", "program": "dft", "known_error": "On 20 ferromagnetic metals in our tests, given their measured structures and orders, it had the measured easy direction for 15 and the anisotropy constant within a factor of two for 10, but another order can reverse its sign."}, "notes": ["These values belong to the calculated collinear order, which may well not be the real one, and another order would have others.", "The finest k-mesh has 2,304 points, with 106 empty bands and a smearing of 0.1 eV.", "An element's sites are numbered as they come in the structure.", "The remaining notes are on the crystal's structure and ground state.", "The magnetic orders were compared without spin–orbit coupling, which is strong on Ir, and can change which is lowest.", "r²SCAN+U can choose the wrong magnetic order, or give one to a crystal that really has none."], "caution": "The crystal's structure or ground state is in some doubt; see the notes after the results.", "structure": {"cell": {"a": 5.53, "c": 6.795}, "sites": [["Sr", "1a", 0, 0, 0], ["Sr", "2d", "1/3", "2/3", 0.3253], ["Mn", "2d", "1/3", "2/3", 0.8424], ["Ir", "1b", 0, 0, 0.5], ["O", "3e", 0.5, 0, 0], ["O", "6i", 0.165, 0.835, 0.6631]], "relaxed_in": "r²SCAN+U (U = 1.7 eV on Mn)", "starting_structure": "a calculated one from the Alexandria database"}, "values": {"anisotropy_constant_MJ_per_m3": null}, "ground_state": {"method": "r²SCAN+U", "program": "dft", "energy_above_hull_meV_per_atom": 27, "magnetic_order": "ferrimagnetic", "kind_of_order_is_decided_in_this_method": false}, "notes_on_the_results": {"notes": ["None of the figures below is given as a value, since it is an oxide or a halide that comes out as a metal, which is often false and then spoils the anisotropy.", "Spin–orbit coupling is added to the collinear state by second variation. In r²SCAN the spin moments within atomic spheres are Mn 3.13, Ir −0.89, O2 −0.13 μB. This calculation leaves out the U, so its moments and gap differ from the ground state's. The net spin moment gives μ₀M = 0.32 T. The magnetic atoms are taken to be those of Mn and Ir.", "The easy axis comes out as c. Spins at right angles to it, along a, cost 0.65 meV per magnetic atom more, so K = 1.73 MJ/m³, to within about 0.30 from the k-points and their smearing.", "Orbital moments within atomic spheres, in second variation, with the spins along c and then along a, and positive where parallel to the atom's spin: Mn 0.001 and −0.003; Ir 0.204 and 0.186; O2 0.016 and 0.017 μB.", "In the calculated order, spins are parallel out to 3.84 Å, and opposed in all of the Ir–Mn pairs at 3.95 Å and in all at 5.49 Å. The real crystal's pattern can be another.", "The remaining notes are on the crystal's structure and ground state.", "The Mn and Ir ions lie on a symmetry axis and, by a rough count from the net moment, may have their d level partly filled, and only parallel spins, which gained nothing by it, were started from a Jahn–Teller distortion that alternates from ion to ion. So r²SCAN+U could have missed a gap that needs such a distortion, or an order of the orbitals or charges.", "The crystal comes out as a metal with its U, which suits insulators: a U favours moments, and an order of charges or orbitals that would open a gap can be missed."]}, "run_times": {"this_property": ["r²SCAN single point with force-theorem magnetic anisotropy, 2 runs (15 atoms, 288 k-points, spin-polarised): 37 s and 1.7 min (2,304-point k-mesh for the non-self-consistent bands) on 16 vCPUs (AMD EPYC).", "pymatgen, Ewald sums of magnetic dipoles: 1 s on 4 vCPUs (AMD EPYC).", "Together these used 37 vCPU-minutes."]}}